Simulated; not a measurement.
{"material": "amorphous As₂₇Te₂₉S₂₇Se₁₇", "family": "infrared chalcogenide glasses", "design": {"base": "As", "second": "Se", "second_percent": 17, "third": "Te", "third_percent": 29, "fourth": "S", "fourth_percent": 27}, "nominal_atomic_percent": {"As": 27.0, "S": 27.0, "Se": 17.0, "Te": 29.0}, "method": "A learned potential (a NEP) cooled 6 melts of about 100 atoms (starting temperature 1200 K) at 0.7 K/ps, under 0.3 GPa, and another, PET-MAD, annealed them. r²SCAN+rVV10 then relaxed each glass's atoms and volume at 0 K. The melts were cooled under a load, which was chosen to bring six trial glasses near their measured densities. So fast a quench leaves more disorder than a real glass has, and the composition may really crystallise or unmix. VASP then calculated the cells in r²SCAN+rVV10 at one k-point, without spin. A cell counts as relaxed if no force is over 0.15 eV/Å. A learned potential proposes how the ions follow a strain or a field, and directions in which it slides are pinned. That can leave one cell's modulus a fifth too high. The moduli are Voigt's averages, an upper bound. Neighbours are counted within 0.4 Å of the sum of their covalent radii but not across four-membered rings, and their means are over the atoms. The mean bond length averages each kind of bond's median. The formation energy is from the elements' crystals and molecules, whose runs had their own cutoff and k-meshes, with no correction. The electrons' responses are plain r²SCAN's. The spectrum is of independent electrons on a finer mesh, with the empty bands raised by HSE06's shift. Tauc's line is fitted where α is 100,000 to 400,000 per cm. The index is at 1550 nm, from that spectrum alone. The index leaves out the defects' absorption, below the Tauc gap or under 0.25 eV in r²SCAN. A nearly gapless cell's index can be a fifth from the others'.", "check_against_measurements": {"summary": "Against measurements on chalcogenide films and glasses, this method's mean error, and its root-mean-square error in a change, were: density 3% low and 4% (32 cases, and 1 with no value); Young's modulus 14% low and 20% (32 cases); index 7% high and 11% (18 cases); dielectric constant κ 4% high and 24% (8 cases, and 2 with no value); Tauc gap 22% low and 29% (27 cases). Over amorphous materials of all sorts, they were 1% high and 2% for 50 bond lengths, and 1% high and 13% for 53 coordination numbers. Between like materials the Tauc gap did no better than predicting no change. There were too few cases to judge dielectric constant κ. No formation energy or thermal conductivity was compared.", "properties": {"density": {"bar": "met", "least_change_taken_as_resolved": "10%"}, "Young's modulus": {"bar": "missed, with an error in a change of 20%, against a bar of 13% and 44% for predicting no change", "least_change_taken_as_resolved": "22%"}, "refractive index": {"bar": "missed, with an error in a change of 11%, against a bar of 3.5% and 22% for predicting no change", "least_change_taken_as_resolved": "13%"}, "mean bond length": {"bar": "missed, with an error in a change of 2.7% among films, against a bar of 2% and 22% for predicting no change", "least_change_taken_as_resolved": "4%"}, "mean coordination number": {"bar": "missed, with an error in a change of 13% (15% among films), against a bar of 10% and 69% for predicting no change", "least_change_taken_as_resolved": "17%"}}, "failed": {"Tauc gap, between like materials": "an error in a change of 29%, against a bar of 9% and 24% for predicting no change"}}, "remarks": ["Tauc's line is fitted to the cells' mean r²SCAN spectrum of independent electrons, raised by that much, where α is 100,000 to 400,000 cm⁻¹."], "density_g_per_cm3": {"mean": 4.4, "standard_error": 0.017, "cells": 6}, "youngs_modulus_gpa": {"mean": 16.451, "standard_error": 0.602, "cells": 5}, "refractive_index": {"mean": 3.213, "standard_error": 0.058, "cells": 4}, "static_dielectric_constant": {"mean": 15.319, "standard_error": 1.433, "cells": 3}, "tauc_gap_ev": {"mean": 1.095, "standard_error": 0.034, "cells": 4}, "mean_coordination": {"mean": 2.313, "standard_error": 0.011, "cells": 6}, "mean_bond_length_angstrom": {"mean": 2.462, "standard_error": 0.004, "cells": 6}, "formation_energy_ev_per_atom": {"mean": 0.013, "standard_error": 0.003, "cells": 6}, "reuss_lower_bound_on_youngs_modulus_gpa": 14.314, "neighbours": {"As": {"As": {"number": 0.062, "median_distance_angstrom": 2.574}, "S": {"number": 1.667, "median_distance_angstrom": 2.28}, "Se": {"number": 0.889, "median_distance_angstrom": 2.431}, "Te": {"number": 0.395, "median_distance_angstrom": 2.666}}, "S": {"As": {"number": 1.667, "median_distance_angstrom": 2.28}, "Te": {"number": 0.29, "median_distance_angstrom": 2.445}}, "Se": {"As": {"number": 1.412, "median_distance_angstrom": 2.431}, "Te": {"number": 0.549, "median_distance_angstrom": 2.574}}, "Te": {"As": {"number": 0.368, "median_distance_angstrom": 2.666}, "S": {"number": 0.27, "median_distance_angstrom": 2.445}, "Se": {"number": 0.322, "median_distance_angstrom": 2.574}, "Te": {"number": 1.195, "median_distance_angstrom": 2.802}}}, "spectrum": {"note": "Near and below the gap it includes the defect states that so fast a quench leaves.", "photon_energy_ev": [0.1, 0.6, 1.1, 1.6, 2.1, 2.6, 3.1, 3.6, 4.1], "epsilon_2": [0.0, 1.562, 1.701, 3.172, 6.035, 8.84, 10.685, 10.704, 9.77]}, "notes_on_the_results": {"remarks": ["Cell 4 gave no response to a field. Its gap in r²SCAN is under 0.25 eV, which is too narrow for a finite field.", "Cell 4 gave no elastic constants. The learned potential, which proposes the ions' moves, kept sliding into other minima.", "HSE06's highest filled and lowest empty levels at Γ, which may be a defect's, lie 1.32, 1.19, 1.26, 0.48 eV apart in the cells. It puts the six levels on each side of the gap 0.44 eV further apart, on average, than r²SCAN does.", "The cells' own indices are 3.232, 3.089, 3.166, 3.360, and those cells' mean density is 4.397 g/cm³."]}, "run_times": ["melt and quench on a learned NEP in LAMMPS, and an anneal on PET-MAD-S 1.6, 6 runs (97 to 103 atoms): 981 to 1,381 s each on 4 vCPUs (AMD EPYC).", "r²SCAN+rVV10 relaxation in VASP, 6 runs (97 to 103 atoms): 823 to 4,150 s each on 16 vCPUs (AMD EPYC, Intel Xeon).", "r²SCAN response to a field in VASP, 3 runs (97 to 103 atoms): 1,372 to 3,245 s each on 16 vCPUs (AMD EPYC, Intel Xeon).", "r²SCAN+rVV10 force constants in VASP, 3 runs (97 to 103 atoms): 510 to 738 s each on 16 vCPUs (AMD EPYC, Intel Xeon).", "r²SCAN+rVV10 elastic constants in VASP, 5 runs (97 to 103 atoms): 856 to 1,367 s each on 16 vCPUs (AMD EPYC, Intel Xeon).", "HSE06 levels in VASP, 4 runs (97 to 103 atoms): 167 to 310 s each on 16 vCPUs (AMD EPYC, Intel Xeon).", "r²SCAN optical spectrum in VASP, 4 runs (97 to 103 atoms): 589 to 1,054 s each on 16 vCPUs (AMD EPYC, Intel Xeon).", "r²SCAN response to a field in VASP, with no result: 111 s on 16 vCPUs (AMD EPYC).", "r²SCAN+rVV10 elastic constants in VASP, with no result: 553 s on 16 vCPUs (Intel Xeon)."]}